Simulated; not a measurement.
{"formula": "LaAuS2", "space_group": "Pnnm", "property": "band gap", "method": {"name": "HSE06, without phonons or spin–orbit coupling, but for the values that name the coupling", "program": "dft", "known_error": "In our tests on 150 semiconductors to which it gave 1 to 4 eV, HSE06 missed the measured gap by 0.3 eV on average, and was up to about 1 eV too narrow in ionic ones."}, "notes": ["HSE06's band edges were sought on its k-mesh, at points where the ground state's bands lie at or near their edges, and where its own levels pointed to a narrower gap. So a place that symmetry doesn't fix is usually taken from those bands, and is only rough.", "The change that spin–orbit coupling makes to the gap is from HSE06 made self-consistent with it.", "In our tests on 16 gaps under 4 eV, HSE06 with the coupling was 0.2 eV narrower than measured on average, and it can be 1 eV narrower in an ionic crystal.", "Coordinates of k are in the reciprocal axes of the conventional cell."], "values": {"band_gap_eV": 2.3, "gap_type": "indirect", "valence_top_at": "near k = (0.34, 0, 0.26)", "conduction_bottom_at": "zone-boundary point k = (0, 0.5, 0.5)", "least_direct_gap_eV": 2.36, "least_direct_gap_at": "zone-boundary point k = (0, 0.5, 0.5)", "band_gap_with_spin_orbit_eV": 2.06, "gap_type_with_spin_orbit": "direct, or nearly so", "least_direct_gap_with_spin_orbit_eV": 2.06}, "structure": {"cell": {"a": 6.178, "b": 7.369, "c": 4.428}, "sites": [["La", "2a", 0, 0, 0], ["Au", "2c", 0, 0.5, 0], ["S", "4g", 0.2974, 0.3086, 0]], "relaxed_in": "r²SCAN+rVV10", "starting_structure": "a calculated one from the Alexandria database"}, "ground_state": {"method": "r²SCAN+rVV10", "program": "dft", "energy_above_hull_meV_per_atom": 59, "band_gap_eV": 1.82, "band_gap_with_spin_orbit_eV": 1.55, "magnetic_order": "none"}, "run_times": {"this_property": ["HSE06 single point with band energies, 2 runs (8 atoms): 12 s (24 k-points, bands at 1 k-point) and 19 s (54 k-points, bands at 4 k-points) on 16 vCPUs (AMD EPYC).", "HSE06+SOC single point with band energies (8 atoms, 24 k-points, bands at 1 k-point): 62 s on 16 vCPUs (AMD EPYC).", "Together these used 25 vCPU-minutes."]}}